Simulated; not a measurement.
{"material": "Two layers of MoSe₂, parallel, at −1% biaxial strain", "series": ["Two layers of MoSe₂, parallel: the biaxial strain changes"], "method": "Plane-wave PAW DFT in VASP, with static nuclei and a dipole correction, for a free-standing stack. It's relaxed in r²SCAN+rVV10 at 380 eV and 12×12 k-points, and again in each of rev-vdW-DF2, optB86b-vdW and LDA, on that method's own lattice. The lattice is the lone layer's, with the stated strain (positive is tensile). HSE06-D3(BJ) gives single points on the r²SCAN+rVV10 structures, at 350 eV and 9×9 k-points. Levels are generalised Kohn–Sham ones, on the mesh and the lines of symmetry, or for HSE06 on its mesh and at the main method's edges and valleys. Spin–orbit coupling is left out unless it's named, and starts with spin were tried in r²SCAN+rVV10. Each layer's type of structure is assumed, and it may never have been made in that form. The whole upper layer is shifted along the cell's long diagonal, and at each shift only its mean place in the plane is held. Each stacking keeps its symmetry, which in the hollows is threefold. Barriers and stresses are read from a Fourier series through those energies and slopes. Real bilayers switch by moving their walls, so the barrier gives no coercive field. The FFT grids are set by hand, so that compared runs share them, and VASP warns wherever one is under its accurate size.", "definitions": "In the eclipsed stacking the facing anions lie over each other, and the hollow ones are a third and two thirds of the cell's long diagonal from it. A stacking's letters are its planes' sites from the bottom, with capitals for the anions and a space between layers. Two layers are parallel if the sites run the same way from the first plane of each to its second. The binding energy is against the layers alone on the same lattice, per area of one interface, and a spacing is between the facing planes of atoms. The potential's step is the electrostatic potential in the vacuum above less that below, and so is positive where the dipole points up. An electron's vacuum level is that much higher below than above. The polarisation is the dipole per area, which is ε₀ times the step. The moved electrons are those that cross the middle of a gap as the layers are put together.", "known_errors": ["Against measurements, r²SCAN+rVV10's mean absolute error, as a share of their mean, is 16% for the steps of BN's and four dichalcogenides' parallel stacks of 2 to 6 layers (chiefly Wang et al., arXiv:2108.07659, and Cao et al., arXiv:2407.20303; 14 values, mostly too low; 18% in changes between like cases, with 13 of 16 the right way; mark met); 2.8% for a BN bilayer's steps up to 1.7 GPa (arXiv:2609.30491; 5 values, mostly too high; 13% in changes between like cases, with 10 of 10 the right way; mark met); 6% for the splittings at K between the layers of WSe₂ (2 values; 36% in changes between like cases, with 1 of 1 the right way; mark met); 7% for bilayers' shear modes (10 values, mostly too low; 29% in changes between like cases, with 4 of 4 the right way; mark met); 6% for their breathing modes (7 values, mostly too low; 48% in changes between like cases, with 5 of 5 the right way; mark met); 51% for a shear wall's width in WS₂ (Weston et al., arXiv:1911.12664, who don't define it; 1 value, too high; mark missed); 0.3% for hexagonal layers' lattice constants, against their bulk crystals' (11 values, mostly too high; 2.2% in changes between like cases, with 53 of 53 the right way; mark met); 1.6% for the distances between layers' middles, against their bulk crystals' (13 values, mostly too high; 3.4% in changes between like cases, with 67 of 67 the right way; mark met). The marks are our own, and were set beforehand.", "Barriers and binding energies weren't checked against measurements. In an early sample of these bilayers, the bridge's energy differs from the RPA's by 6% (40 cases, and 30% at worst) in r²SCAN+rVV10, and by 77% (40 cases, mostly above, and 124% at worst) in HSE06-D3(BJ). Neither the RPA nor HSE06-D3(BJ) has its own spacings, on which that energy depends steeply.", "The LDA has no long-range dispersion. Its binding energies in an early sample of bilayers differ from r²SCAN+rVV10's by 34% (144 cases, mostly below, and 50% at worst).", "In an early sample, Quantum ESPRESSO differs from VASP by 7% (47 cases, mostly below, and at worst −9.9 against +1.9 mV) in the step, and 11% (56 cases, mostly below, and 18% at worst) in the bridge's energy. Each such percentage is the sum of the differences' sizes over the sum of the values'. A later case can differ by more than the sample's worst.", "A Janus layer's own step differs between the codes through Quantum ESPRESSO's potentials, which were made for PBE. In one MoSSe layer its step is 11% under VASP's with PseudoDojo's and 5% over with SG15's, while harder potentials move VASP's by under 2%.", "Band edges and gaps weren't checked against measurements. These methods' gaps, HSE06's included, are usually under a free layer's quasiparticle gap."], "layers_from_the_bottom": [{"layer": "MoSe₂", "structure": "trigonal prismatic (H)", "r²SCAN+rVV10": {"own_lattice_constant_A": 3.302, "strain_percent": -1.0, "size_of_its_own_step_V": 0.0}}], "symmetry": "The two hollow stackings are each other's mirror images, with the same energy and opposite dipoles. So only the first is listed, and the bridge and the eclipsed stacking have no vertical dipole.", "lattice_constant_A": {"r²SCAN+rVV10": 3.269, "rev-vdW-DF2": 3.261, "optB86b-vdW": 3.258, "LDA": 3.212}, "binding_energy_in_the_lower_hollow_meV_per_A2": {"r²SCAN+rVV10": 21.4, "LDA": 12.82}, "stackings": {"first hollow": {"sites": "AbA BcB", "spacing_A": {"r²SCAN+rVV10": 3.27, "rev-vdW-DF2": 3.175, "optB86b-vdW": 3.188, "LDA": 3.062}, "potential's_step_mV": {"r²SCAN+rVV10": -45.6, "rev-vdW-DF2": -50.8, "optB86b-vdW": -48.4, "LDA": -64.4, "HSE06-D3(BJ)": -43.8}, "upward_force_left_on_the_upper_layer_eV_per_A_per_cell": {"HSE06-D3(BJ)": -0.154}, "electrons_moved_up_1e12_per_cm2": {"r²SCAN+rVV10": [1.35]}, "rise_of_the_mean_potential_at_the_atoms_between_the_layers_mV": {"r²SCAN+rVV10": -43.5, "rev-vdW-DF2": -47.9, "rev-vdW-DF2 with spin–orbit coupling": -47.9, "optB86b-vdW": -45.6, "LDA": -60.3, "HSE06": -42.0}, "shear_mode_of_rigid_layers_per_cm": {"r²SCAN+rVV10": 16.2, "optB86b-vdW": 17.3, "LDA": 19.7}, "breathing_mode_of_rigid_layers_per_cm": {"r²SCAN+rVV10": 28.6, "rev-vdW-DF2": 29.4, "optB86b-vdW": 28.9, "LDA": 29.8}, "gap_eV": {"r²SCAN+rVV10": 1.441, "rev-vdW-DF2": 1.241, "rev-vdW-DF2 with spin–orbit coupling": 1.183, "optB86b-vdW": 1.267, "LDA": 1.182, "HSE06": 1.875}, "valence_and_conduction_edges_against_the_vacuum_above_eV": {"r²SCAN+rVV10": [-5.465, -4.024], "rev-vdW-DF2": [-5.449, -4.208], "rev-vdW-DF2 with spin–orbit coupling": [-5.394, -4.211], "optB86b-vdW": [-5.415, -4.148], "LDA": [-5.426, -4.244], "HSE06": [-5.674, -3.799]}, "their_places": {"r²SCAN+rVV10": ["Γ, with 47% and 53% on the layers from the bottom", "0.55 of the way from Γ to K, with 58% and 42% on the layers from the bottom"], "rev-vdW-DF2 with spin–orbit coupling": ["K, with 1% and 99% on the layers from the bottom", "0.55 of the way from Γ to K, with 58% and 42% on the layers from the bottom"], "HSE06": ["Γ, with 48% and 52% on the layers from the bottom", "0.55 of the way from Γ to K, with 57% and 43% on the layers from the bottom"]}, "splitting_of_the_top_two_filled_levels_at_K_meV": {"r²SCAN+rVV10": 49.0, "rev-vdW-DF2": 55.0, "rev-vdW-DF2 with spin–orbit coupling": 56.0, "optB86b-vdW": 53.0, "LDA": 72.0, "HSE06": 48.0}}, "bridge": {"sites": "midway between the hollows", "energy_over_the_first_hollow_meV_per_cell": {"r²SCAN+rVV10": 14.29, "LDA": 19.25, "HSE06-D3(BJ)": 29.19}, "spacing_A": {"r²SCAN+rVV10": 3.381, "LDA": 3.21}, "upward_force_left_on_the_upper_layer_eV_per_A_per_cell": {"HSE06-D3(BJ)": -0.142}}, "eclipsed": {"sites": "AbA AbA", "energy_over_the_first_hollow_meV_per_cell": {"r²SCAN+rVV10": 68.82, "LDA": 70.61, "HSE06-D3(BJ)": 133.42}, "spacing_A": {"r²SCAN+rVV10": 3.869, "rev-vdW-DF2": 3.79, "optB86b-vdW": 3.794, "LDA": 3.81}, "upward_force_left_on_the_upper_layer_eV_per_A_per_cell": {"HSE06-D3(BJ)": -0.112}}}, "sliding_between_the_hollows": {"change_in_the_step_from_the_first_to_the_second_mV": {"r²SCAN+rVV10": 91.1, "rev-vdW-DF2": 101.5, "optB86b-vdW": 96.8, "LDA": 128.7, "HSE06-D3(BJ)": 87.5}, "half_the_change_in_polarisation_pC_per_m": {"r²SCAN+rVV10": 0.403, "rev-vdW-DF2": 0.45, "optB86b-vdW": 0.429, "LDA": 0.57, "HSE06-D3(BJ)": 0.388}, "methods_agree_on_that_change's_sign": "yes", "barrier_from_the_lower_hollow_meV_per_cell": {"r²SCAN+rVV10": 14.29, "LDA": 19.25}, "barrier_from_the_lower_hollow_meV_per_A2": {"r²SCAN+rVV10": 1.544, "LDA": 2.155}, "largest_shear_stress_out_of_the_lower_hollow_MPa": {"r²SCAN+rVV10": 412.0, "LDA": 594.0}}, "lone_wall_between_opposite_domains": {"model": "These are worked out from each method's sliding curve and the layer's stiffness, by the continuum Frenkel–Kontorova model of two flat sheets that share the strain, and not from a cell with a wall in it. A shear wall runs along the slip, and a tensile one across it. The width is the slip over its steepest gradient.", "layer's_C11_and_C12_N_per_m": {"r²SCAN+rVV10": [130.0, 29.5], "rev-vdW-DF2": [124.6, 26.4], "optB86b-vdW": [125.5, 26.6], "LDA": [134.4, 27.4]}, "shear_wall's_energy_eV_per_nm": {"r²SCAN+rVV10": 0.876, "optB86b-vdW": 0.923, "LDA": 1.062}, "shear_wall's_width_nm": {"r²SCAN+rVV10": 4.26, "optB86b-vdW": 3.97, "LDA": 3.65}, "tensile_wall's_energy_eV_per_nm": {"r²SCAN+rVV10": 1.409, "optB86b-vdW": 1.47, "LDA": 1.683}, "tensile_wall's_width_nm": {"r²SCAN+rVV10": 6.84, "optB86b-vdW": 6.32, "LDA": 5.78}}, "r²SCAN+rVV10_along_the_long_diagonal": {"shift_from_the_eclipsed_stacking_A": [0.0, 0.944, 1.887, 2.359, 2.831], "energy_meV_per_cell": [68.82, 43.11, 0.0, 8.12, 14.29], "spacing_A": [3.869, 3.621, 3.27, 3.338, 3.381], "potential's_step_mV": [0.0, -7.4, -45.6, -28.9, 0.0]}, "r²SCAN+rVV10_structure_in_the_first_hollow": {"cell_A": [[2.8312, -1.6346, 0.0], [2.8312, 1.6346, 0.0], [0.0, 0.0, 24.0]], "fractional_positions": {"Se": "0.0000 0.0000 0.2925; 0.0000 0.0000 0.4319; 0.3333 0.3333 0.5681; 0.3333 0.3333 0.7075", "Mo": "0.3333 0.3333 0.3622; 0.6667 0.6667 0.6378"}}, "run_times": ["r²SCAN+rVV10 relaxation in VASP, 8 runs (3 to 6 atoms): 43 to 468 s each on 8 vCPUs (AMD EPYC).", "r²SCAN+rVV10 relaxation in VASP, 4 runs (6 atoms): 228 to 321 s each on 16 vCPUs (AMD EPYC, Intel Xeon).", "r²SCAN+rVV10 single point and bands in VASP (6 atoms): 126 s on 16 vCPUs (AMD EPYC).", "r²SCAN+rVV10 single points in VASP (6 atoms): 331 s on 8 vCPUs (AMD EPYC).", "rev-vdW-DF2 relaxation in VASP, 10 runs (3 to 6 atoms): 22 to 260 s each on 8 vCPUs (AMD EPYC, Intel Xeon).", "rev-vdW-DF2 single point and bands in VASP (6 atoms): 92 s on 8 vCPUs (AMD EPYC).", "rev-vdW-DF2 single point and bands with spin–orbit coupling in VASP (6 atoms): 374 s on 16 vCPUs (AMD EPYC).", "rev-vdW-DF2 single points in VASP (6 atoms): 186 s on 8 vCPUs (AMD EPYC).", "optB86b-vdW relaxation in VASP, 10 runs (3 to 6 atoms): 29 to 504 s each on 8 vCPUs (AMD EPYC, Intel Xeon).", "optB86b-vdW single point and bands in VASP (6 atoms): 58 s on 8 vCPUs (Intel Xeon).", "optB86b-vdW single points in VASP (6 atoms): 260 s on 8 vCPUs (AMD EPYC).", "LDA relaxation in VASP, 10 runs (3 to 6 atoms): 13 to 210 s each on 8 vCPUs (AMD EPYC, Intel Xeon).", "LDA single point and bands in VASP (6 atoms): 96 s on 8 vCPUs (AMD EPYC).", "LDA single points in VASP (6 atoms): 226 s on 8 vCPUs (AMD EPYC).", "HSE06-D3(BJ) single point in VASP, 3 runs (6 atoms): 634 to 854 s each on 32 vCPUs (AMD EPYC, Intel Xeon).", "r²SCAN+rVV10 single points with spin in VASP (6 atoms): 338 s on 8 vCPUs (Intel Xeon).", "r²SCAN+rVV10 single points of the layers, together and alone, in VASP (6 atoms): 183 s on 8 vCPUs (AMD EPYC)."]}